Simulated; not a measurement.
{"reaction": "SnH3Br → SnH3 + Br", "what": "Loss of Br from bromotrihydridotin as a radical, in the gas", "about": "Each species is calculated as one uncharged molecule in vacuum, in its lowest form found, whatever its form in a real solid, liquid or vapour. Molecules are chosen to fill series, and some have never been made.", "series": ["Loss of Br from MH3Br as a radical, in the gas", "Loss of X from SnH3X as a radical, in the gas", "Loss of Br from SnBrZ3 as a radical, in the gas", "Loss of Br from SnBrₙH₄₋ₙ as a radical, in the gas"], "method": {"program": "The DFT code, in Gaussian basis sets, with all electrons and scalar relativity (X2C).", "structures": "Shapes, conformers and spins were searched with the learned potential OrbMol-v2. The lowest few of each spin were then relaxed in PBE0-D3(BJ), which also gave the harmonic vibrations. That used x2c-TZVPPall on C and H, and the energies' basis on other atoms.", "energies": "Single points on those structures, each with a search for lower electronic states, in x2c-TZVPPall (quadruple zeta from K on) with added diffuse functions, and with no counterpoise correction. Open shells are unrestricted, and so is a singlet where that lowers it. Each species has the spin that is lowest in ωB97M-V, which is the main method. ωB97M(2) is a double hybrid.", "CCSD(T)": "On restricted Hartree–Fock orbitals, in x2c-TZVPPall, plus MP2's change on going to x2c-QZVPPall with added diffuse functions. Hf to Hg instead have cc-pwCVTZ-PP and cc-pwCVQZ-PP, with core potentials. The valence is correlated, with any shells just under it, and the rest is frozen. It isn't extrapolated to a complete basis.", "thermal_terms": "An ideal gas at 1 bar, of rigid rotors with PBE0-D3(BJ)'s unscaled harmonic vibrations. The entropy of modes under about 100 cm⁻¹ is damped by Grimme's formula. Only one conformer counts, so entropies and free energies of floppy molecules are rough. All the methods share these terms, and the spin–orbit shift.", "charges_and_bond_orders": "Intrinsic charges and spin populations come from the DFT code's own form of intrinsic atomic orbitals, and bond orders are Wiberg–Mayer indices in similar orbitals.", "spin_orbit_coupling": "Its shift is that of self-consistent two-component PBE0, in a triple-zeta basis with spin–orbit core potentials on heavy atoms. A light degenerate radical has its first-order lowering instead, and a free F, Cl or Br atom has its hydride's shift plus that lowering (an atom's from the DFT code's built-in PBE atom)."}, "check_against_measurements": "On 36 measured main-group bond enthalpies (nearly all to H, halogens or alkyls, and none of them to Ga or In), ωB97M-V is off by a mean of 10 kJ/mol (3.1%), and passes the marks that were set beforehand. Its changes between like molecules are 18% off, and 40 of the 40 clear ones have the right sign. The other methods' mean errors are PBE0-D3(BJ) 4.7% on 39, r²SCAN-D4 5.4% on 39, ωB97M(2) 3.3%, CCSD(T) 3.3% on 38. Cases that the two ωB97M functionals were probably fitted to don't count for those.", "check_of_the_search": "Of 139 random reactions that were searched again, with 2.5 times the effort and other random starts, 0 of 263 species and 2 of 32 saddles came out over 4 kJ/mol lower. The largest fall in a barrier was 41 kJ/mol (13%). The reaction enthalpies moved by a mean of 0.1 kJ/mol (0.04%). That leaves out 1 whose repeat hadn't ended.", "products_less_reactants": {"enthalpy_at_298_K_kJ_per_mol": {"ωB97M-V": 324.7, "PBE0-D3(BJ)": 331.0, "r²SCAN-D4": 329.6, "ωB97M(2)": 335.1, "CCSD(T)": 331.2}, "agreement": "The 5 values agree on its sign. They span 10 kJ/mol, or 3% of ωB97M-V's.", "its_parts_kJ_per_mol": {"ωB97M-V electronic energy": 345.5, "spin–orbit shift": -15.7, "PBE0-D3(BJ) zero-point energy": -8.8, "heating to 298 K": 3.7}, "PBE0-D3(BJ)_entropy_at_298_K_J_per_mol_K": 127, "ωB97M-V_Gibbs_energy_at_1_bar_kJ_per_mol": {"298 K": 287, "500 K": 261, "700 K": 235}, "D3(BJ)_dispersion's_part_of_PBE0's_value_kJ_per_mol": 4.6}, "the_broken_bond_in_PBE0-D3(BJ)": {"ligand": "Br", "distances_Å": {"Sn–Br": 2.482}, "bond_order": 0.89, "relaxed_force_constant_N_per_m": 186, "ligand's_intrinsic_charge_e": -0.35, "ligand's_Bader_charge_e": -0.54, "electronic_energy_to_part_the_unrelaxed_fragments_kJ_per_mol": 353, "their_relaxation_afterwards_kJ_per_mol": {"the rest": -2, "the ligand": 0}}, "ceilings_on_the_rate": {"method": "A rough ceiling, as no path was searched: the equilibrium constant, times the rate at which the two products would rejoin if every collision of hard spheres 5 Å across did so, and at most kT/h. A barrier to rejoining, a change of spin or the need to line up makes the real rate lower, perhaps by powers of ten. It's the forward rate alone, in the high-pressure limit, so a small molecule at a reactor's pressure can be far slower, and a surface far faster. The rates aren't checked against measurements, and an error of 10 kJ/mol changes one 8-fold at 300 °C. The methods share their entropies, whose error can be tenfold too, and isn't in the spread.", "200 °C": {"log10_of_the_rate_per_s": {"ωB97M-V": -19.5, "PBE0-D3(BJ)": -20.2, "r²SCAN-D4": -20.0, "ωB97M(2)": -20.6, "CCSD(T)": -20.2}, "spread_across_methods_in_powers_of_ten": 1.2, "in_ωB97M-V": {"set_by": "the products' parting", "ΔH_kJ_per_mol": 325, "log10_of_the_prefactor_of_exp(−ΔH/RT)_per_s": 16.4}}, "300 °C": {"log10_of_the_rate_per_s": {"ωB97M-V": -13.2, "PBE0-D3(BJ)": -13.8, "r²SCAN-D4": -13.7, "ωB97M(2)": -14.2, "CCSD(T)": -13.8}, "spread_across_methods_in_powers_of_ten": 1.0, "in_ωB97M-V": {"set_by": "the products' parting", "ΔH_kJ_per_mol": 325, "log10_of_the_prefactor_of_exp(−ΔH/RT)_per_s": 16.4}}, "400 °C": {"log10_of_the_rate_per_s": {"ωB97M-V": -8.9, "PBE0-D3(BJ)": -9.4, "r²SCAN-D4": -9.3, "ωB97M(2)": -9.7, "CCSD(T)": -9.4}, "spread_across_methods_in_powers_of_ten": 0.8, "in_ωB97M-V": {"set_by": "the products' parting", "ΔH_kJ_per_mol": 325, "log10_of_the_prefactor_of_exp(−ΔH/RT)_per_s": 16.3}}}, "species": [{"species": "SnH3Br", "name": "bromotrihydridotin", "formula": "H3BrSn", "spin": "singlet", "starts_relaxed": {"by the learned potential": 16, "by DFT, until clearly higher": 3}, "in_PBE0-D3(BJ)": {"bonds_to_the_centre": [{"ligand": "H", "count": 3, "distances_Å": {"Sn–H": 1.702}, "bond_order": 0.93, "relaxed_force_constant_N_per_m": 226, "ligand's_intrinsic_charge_e": -0.13}, {"ligand": "Br", "count": 1, "distances_Å": {"Sn–Br": 2.482}, "bond_order": 0.89, "relaxed_force_constant_N_per_m": 186, "ligand's_intrinsic_charge_e": -0.35}], "angles_degrees": {"Br–Sn–H": [106], "H–Sn–H": [112]}, "centre's_charge_e": {"intrinsic": 0.74, "Bader": 1.5}, "dipole_moment_D": 2.28, "highest_filled_level_eV": -8.15, "orbital_gap_eV": 6.94, "zero_point_energy_kJ_per_mol": 54.9, "entropy_at_298_K_J_per_mol_K": 288, "strongest_harmonic_infrared_bands_[cm⁻¹,km/mol]": [[468, 30], [687, 222], [702, 123], [1968, 192], [1971, 133]], "atoms_Å": "Sn 0.000 0.000 0.000; H -0.180 -1.154 -1.238; H -1.464 0.782 0.378; H 0.766 -0.644 1.376; Br 1.518 1.751 -0.891"}}, {"species": "SnH3", "name": "tin trihydride", "formula": "H3Sn", "spin": "doublet", "⟨S²⟩_in_ωB97M-V": 0.751, "starts_relaxed": {"by the learned potential": 16, "by DFT, until clearly higher": 3}, "in_PBE0-D3(BJ)": {"bonds_to_the_centre": [{"ligand": "H", "count": 3, "distances_Å": {"Sn–H": 1.716}, "bond_order": 0.96, "relaxed_force_constant_N_per_m": 209, "ligand's_intrinsic_charge_e": -0.13}], "angles_degrees": {"H–Sn–H": [110]}, "centre's_charge_e": {"intrinsic": 0.38, "Bader": 1.01}, "centre's_intrinsic_spin_population": 0.93, "dipole_moment_D": 0.27, "highest_filled_level_eV": -6.13, "orbital_gap_eV": 3.09, "zero_point_energy_kJ_per_mol": 46.1, "entropy_at_298_K_J_per_mol_K": 240, "strongest_harmonic_infrared_bands_[cm⁻¹,km/mol]": [[632, 93], [697, 132], [1870, 29], [1907, 440]], "atoms_Å": "Sn 0.000 0.000 0.000; H 1.246 -0.914 -0.747; H 0.474 1.646 0.113; H -0.314 -0.622 1.568"}}, {"species": "Br", "name": "bromine atom", "formula": "Br", "smiles": "[Br]", "spin": "doublet", "⟨S²⟩_in_ωB97M-V": 0.752}], "run_times": ["search over shapes, conformers and spins, with the learned potential OrbMol-v2, 2 runs (4 to 5 atoms): 18 to 19 s each on 4 vCPUs (AMD EPYC).", "PBE0-D3(BJ) relaxations and vibrations, in the DFT code, 3 runs (1 to 5 atoms): 7 to 147 s each on 4 vCPUs (AMD EPYC, Intel Xeon).", "single points in four functionals, with PBE0's charges and bond orders, in the DFT code, 3 runs (1 to 5 atoms): 12 to 47 s each on 4 vCPUs (AMD EPYC, Intel Xeon).", "PBE0 single points without and with spin–orbit coupling, in the DFT code, 3 runs (2 to 5 atoms): 3 to 6 s each on 4 vCPUs (AMD EPYC).", "CCSD(T) in a triple-zeta basis, and MP2 in a quadruple-zeta one, in the DFT code (5 atoms): 17 s on 8 vCPUs (AMD EPYC).", "CCSD(T) in a triple-zeta basis, and MP2 in a quadruple-zeta one, in the DFT code, 2 runs (1 to 4 atoms): 4 to 10 s each on 4 vCPUs (AMD EPYC).", "PBE0-D3(BJ) single points of the two unrelaxed fragments, in the DFT code (4 atoms): 7 s on 4 vCPUs (AMD EPYC)."]}